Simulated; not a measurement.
{"formula": "GdFe2", "space_group": "Fd-3m", "property": "a calculation that gave no result", "of": "the formation energy and the cohesive energy", "method": {"name": "the RPA on formation and cohesion, starting from the crystal as relaxed in r²SCAN", "program": "VASP 6.6.1", "in_general": "Exact exchange plus correlation in the random-phase approximation (RPA), on r²SCAN's orbitals, for the relaxed crystal, its elements and most free atoms, without vibrations. It takes metals and magnets. In our tests it missed 41 measured formation enthalpies by 0.05 eV per atom on average, and r²SCAN by 0.07. Twelve light insulators' cohesive energies were 0.1 to 0.4 eV per atom below the measurements in Goldzak et al. (2022). VASP gives the exchange and correlation energies. In a second check, our DFT code repeats them for the crystal and most elements, but no free atom. Our own scripts combine and extrapolate runs with several cutoffs, k-meshes, boxes and frozen cores."}, "notes": ["Its times may leave out other runs that it had begun."], "structure": {"origin_choice": 2, "cell": {"a": 7.383}, "sites": [["Gd", "8a", 0.125, 0.125, 0.125], ["Fe", "16d", 0.5, 0.5, 0.5]], "relaxed_in": "r²SCAN", "starting_structure": "a calculated one from the Materials Project"}, "notes_on_the_results": {"notes": ["Started afresh, as the RPA's runs are, r²SCAN didn't reach the state that it was relaxed in. It changed one Gd atom's moment from 7.6 to 6.9 μB."]}, "run_times": {"this_calculation": ["Choice of k-meshes: 2 s on 4 vCPUs (AMD EPYC).", "VASP, r²SCAN ground state, 2 runs (6 atoms, spin-polarised): 60 s (3×3×3 k-mesh) and 11 min (12×12×12 k-mesh) on 16 vCPUs (Intel Xeon).", "Together these used 3.2 vCPU-hours."]}}